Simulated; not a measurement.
{"material": "CuZn(110) on Ga-ended Ti₂GaC(0001) (211 MAX structure)", "family": "metal films on conducting carbides and nitrides", "design": {"metal": "CuZn(110)", "substrate": "Ti2GaC(0001):Ga"}, "interface": "CuZn(110) on Ga-ended Ti₂GaC(0001) (211 MAX structure)", "metal_structure": "caesium chloride", "model": "A clean film on a clean face, at 0 K. It is strained to a common cell with at least six of its atoms to a layer, and never to a smaller one or a multiple of that, even where the two lattices match, so it usually meets the face at many different sites. The work of adhesion is the work to part them, or twice the metal's surface energy if that is less. The contact angle follows from it by the Young–Dupré equation.", "method": "r²SCAN+rVV10 with PAW at 450 eV, in the DFT code. The learned potential PET-MAD searched for the face's reconstruction and the film's placing, and DFT relaxed the lowest that it found, with the ceramic's lower half held and the film's outer layers rigid. There is no dipole correction. Each material's crystal and surface energy, and an insulator's band edges, were calculated once beforehand, and aren't among this design's timed runs.", "check_against_measurements": {"summary": "The work of adhesion was compared with published wetting, mostly read at second hand (Samsonov 1980, Xiao 1996, Nicholas 1998, Frage 2002, and others). Nearly all is of liquid drops, whose works were divided by 0.78, the median ratio of the liquids' measured tensions to the calculated surface energies. Only six pairs on these crystals were scored, too few for a verdict. Changes between Ag, Cu, Co and Ni on TiN were 0.89 J/m² off, against 1.68 for predicting none. The one change of substrate was 2.7 J/m² off, against a single doubtful angle for Co on ZrN, so the least change is supported only for a change of metal. On TiN and TiC, Ag, Cu, Co and Sn came out 0.5 to 1.2 J/m² too high. Pairs that reacted in the laboratory or were disputed were left out, though some are allowed here, such as Co on TiC. The angle was not scored, and the height is unchecked. Those six are all on the rock salt structure. Two that were found later, Cu on Mo₂C and Ag on Ti₂SnC, were missed by 0.1 and 0.2 J/m². The second was calculated to wet fully, so its value is just twice silver's surface energy. The other structures are unchecked, as are films of Sb, Bi and compounds.", "properties": {"work of adhesion": {"bar": "missed, with an error in a change of 1.30 J/m² where at most 0.45 was allowed, on 4 independent changes where 8 were needed", "least_change_taken_as_resolved": "1.5 J/m²"}}}, "known_limit": "The work to part is the strained film's, while the metal's surface energy is the unstrained one. The contact angle, the cap on the work of adhesion and any interface energy therefore mix the two, and may be biased where the strain changes the film's area by over 5%, as it does in this cell. The size of that bias wasn't calculated.", "warnings": ["This face's ending names its highest atoms, or an ionic crystal's highest cation, which needn't make up its whole outer plane.", "The film is perfectly ordered, and none of its elements is let gather at a face. Its contact angle is only formal."], "work_of_adhesion_J_per_m2": 2.65, "work_to_part_J_per_m2": 2.65, "work_to_part_before_sides_relax_J_per_m2": 2.81, "work_to_part_by_PET_MAD_J_per_m2": 2.29, "given_back_as_sides_relax_J_per_m2": {"film": 0.1, "ceramic": 0.07}, "contact_angle_degrees": 50, "metal_surface_energy_J_per_m2": 1.61, "ceramic_surface_energy_mean_of_both_faces_J_per_m2": 2.48, "first_layer_above_highest_ceramic_atom_angstrom": 2.07, "first_layer_to_nearest_ceramic_atom": {"Cu–Ti": {"least_angstrom": 4.14, "mean_angstrom": 4.4, "film_atoms": 7, "film_atoms_near_the_least": 5, "near_means_within_angstrom": 0.35}, "Cu–C": {"least_angstrom": 5.33, "mean_angstrom": 5.55, "film_atoms": 7, "film_atoms_near_the_least": 6, "near_means_within_angstrom": 0.35}, "Cu–Ga": {"least_angstrom": 2.4, "mean_angstrom": 2.48, "film_atoms": 7, "film_atoms_near_the_least": 7, "near_means_within_angstrom": 0.35}, "Zn–Ti": {"least_angstrom": 4.28, "mean_angstrom": 4.43, "film_atoms": 7, "film_atoms_near_the_least": 7, "near_means_within_angstrom": 0.35}, "Zn–C": {"least_angstrom": 5.42, "mean_angstrom": 5.56, "film_atoms": 7, "film_atoms_near_the_least": 7, "near_means_within_angstrom": 0.35}, "Zn–Ga": {"least_angstrom": 2.5, "mean_angstrom": 2.56, "film_atoms": 7, "film_atoms_near_the_least": 7, "near_means_within_angstrom": 0.35}}, "in_the_top_angstrom_of_a_cell_of_the_bare_face": "1 Ga", "area_angstrom2": 89.3, "film_principal_strains": [0.067, 0.0006], "angle_as_laid_between_film_shortest_in_plane_bond_and_face_shortest_repeat_degrees": 17.5, "k_mesh": [5, 2, 1], "crystals": ["Ti₂GaC is indexed in P63/mmc, with a = 3.061 Å, c = 13.313 Å, as DFT relaxed it. It started from the Materials Project's entry mp-12537, which PET-MAD relaxed first.", "CuZn is indexed in Pm-3m, with a = 2.906 Å, as DFT relaxed it. It started from the Crystallography Open Database's entry 9008814, which PET-MAD relaxed first."], "structure_relaxed_by_PET_MAD": {"cell_angstrom": [[0.0, 5.302, 0.0], [-16.836, -2.651, 0.0], [0.0, 0.0, 30.335]], "elements": ["Ti", "Ti", "Ti", "Ti", "Ti", "Ti", "Ti", "Ti", "Ti", "Ti", "Ti", "C", "C", "C", "C", "C", "C", "C", "C", "C", "C", "C", "Ti", "Ti", "Ti", "Ti", "Ti", "Ti", "Ti", "Ti", "Ti", "Ti", "Ti", "Ga", "Ga", "Ga", "Ga", "Ga", "Ga", "Ga", "Ga", "Ga", "Ga", "Ga", "Ti", "Ti", "Ti", "Ti", "Ti", "Ti", "Ti", "Ti", "Ti", "Ti", "Ti", "C", "C", "C", "C", "C", "C", "C", "C", "C", "C", "C", "Ti", "Ti", "Ti", "Ti", "Ti", "Ti", "Ti", "Ti", "Ti", "Ti", "Ti", "Ga", "Ga", "Ga", "Ga", "Ga", "Ga", "Ga", "Ga", "Ga", "Ga", "Ga", "Zn", "Zn", "Zn", "Zn", "Zn", "Zn", "Zn", "Cu", "Cu", "Cu", "Cu", "Cu", "Cu", "Cu", "Zn", "Zn", "Zn", "Zn", "Zn", "Zn", "Zn", "Cu", "Cu", "Cu", "Cu", "Cu", "Cu", "Cu", "Zn", "Zn", "Zn", "Zn", "Zn", "Zn", "Zn", "Cu", "Cu", "Cu", "Cu", "Cu", "Cu", "Cu", "Zn", "Zn", "Zn", "Zn", "Zn", "Zn", "Zn", "Cu", "Cu", "Cu", "Cu", "Cu", "Cu", "Cu"], "positions_angstrom": [[-13.776, 0.883, 5.5], [-10.715, 0.883, 5.5], [-12.245, -1.768, 5.5], [-7.654, 0.883, 5.5], [-9.184, 3.534, 5.5], [-4.592, 0.883, 5.5], [-6.123, 3.534, 5.5], [-1.531, 0.883, 5.5], [-3.062, 3.534, 5.5], [-15.307, -1.768, 5.5], [-0.001, 3.534, 5.5], [-15.307, -0.0, 6.615], [-12.246, -0.0, 6.615], [-13.776, 2.651, 6.615], [-9.185, -0.0, 6.615], [-10.715, 2.651, 6.615], [-6.124, -0.0, 6.615], [-7.654, 2.651, 6.615], [-3.062, -0.0, 6.615], [-4.593, 2.651, 6.615], [-0.001, 5.302, 6.615], [-1.532, 2.651, 6.615], [-15.307, 1.767, 7.781], [-12.246, 1.767, 7.781], [-13.776, -0.884, 7.781], [-9.185, 1.767, 7.781], [-10.715, -0.884, 7.781], [-6.124, 1.767, 7.781], [-7.654, -0.884, 7.781], [-3.062, 1.767, 7.781], [-4.593, 4.418, 7.781], [-0.001, 1.767, 7.781], [-1.532, 4.418, 7.781], [-13.775, 0.884, 9.956], [-10.714, 0.884, 9.956], [-12.245, -1.767, 9.956], [-7.653, 0.884, 9.956], [-9.184, 3.535, 9.956], [-4.592, 0.884, 9.956], [-6.122, 3.535, 9.956], [-1.531, 0.884, 9.956], [-3.061, 3.535, 9.956], [-15.306, -1.767, 9.956], [0.0, 3.535, 9.956], [-15.308, 1.757, 12.144], [-12.244, 1.765, 12.128], [-13.783, -0.89, 12.134], [-9.181, 1.77, 12.134], [-10.708, -0.884, 12.131], [-6.116, 1.768, 12.146], [-7.646, -0.878, 12.14], [-3.064, 1.778, 12.145], [-4.592, 4.428, 12.15], [0.005, 1.773, 12.144], [-1.529, 4.428, 12.143], [-15.313, -0.005, 13.304], [-12.244, -0.008, 13.268], [-13.772, 2.636, 13.277], [-9.185, -0.002, 13.278], [-10.708, 2.655, 13.279], [-6.111, 0.012, 13.304], [-7.656, 2.652, 13.279], [-3.063, 0.02, 13.288], [-4.593, 2.647, 13.298], [0.005, 5.293, 13.291], [-1.526, 2.669, 13.281], [-13.763, 0.859, 14.422], [-10.722, 0.889, 14.416], [-12.242, -1.769, 14.404], [-7.663, 0.885, 14.424], [-9.176, 3.543, 14.44], [-4.574, 0.89, 14.478], [-6.133, 3.534, 14.421], [-1.509, 0.913, 14.412], [-3.071, 3.558, 14.423], [-15.303, -1.79, 14.425], [-16.847, 0.886, 14.469], [-15.166, 1.751, 16.657], [-12.238, 1.745, 16.569], [-13.807, -1.05, 16.598], [-9.277, 1.717, 16.589], [-10.71, -0.81, 16.625], [-6.349, 1.865, 16.599], [-7.566, -0.793, 16.657], [-2.658, 2.028, 16.594], [-4.676, 4.135, 16.655], [0.147, 1.702, 16.664], [-1.941, 4.729, 16.616], [-18.093, 1.057, 18.808], [-15.795, 3.049, 18.819], [-20.607, 4.679, 18.871], [-25.427, 0.649, 18.729], [-22.769, 3.118, 18.709], [-27.73, -1.128, 18.787], [-30.029, 2.559, 18.8], [-18.273, 3.7, 18.596], [-15.677, 0.397, 18.739], [-20.483, 1.997, 18.848], [-25.304, 3.296, 18.716], [-22.884, 0.567, 18.635], [-27.743, 1.539, 19.001], [-30.132, -0.089, 18.67], [-19.267, 2.955, 20.799], [-16.953, 4.708, 20.701], [-21.727, 0.984, 20.805], [-26.466, 2.567, 20.82], [-24.096, -0.789, 20.691], [-28.993, 0.575, 20.832], [-31.286, -1.198, 20.73], [-16.904, 2.044, 20.804], [-31.336, 1.47, 20.72], [-19.313, 0.313, 20.831], [-24.079, 1.864, 20.635], [-21.69, 3.608, 20.86], [-26.564, -0.093, 20.804], [-28.879, 3.23, 20.843], [-18.106, 1.211, 22.78], [-15.701, 3.105, 22.78], [-20.512, 4.62, 22.78], [-25.322, 0.832, 22.78], [-22.917, 2.726, 22.78], [-27.727, -1.061, 22.78], [-30.132, 2.347, 22.78], [-18.106, 3.862, 22.78], [-15.701, 0.454, 22.78], [-20.512, 1.968, 22.78], [-25.322, 3.483, 22.78], [-22.917, 0.075, 22.78], [-27.727, 1.59, 22.78], [-30.132, -0.304, 22.78], [-19.309, 2.915, 24.835], [-16.904, 4.809, 24.835], [-21.714, 1.022, 24.835], [-26.525, 2.536, 24.835], [-24.12, -0.872, 24.835], [-28.93, 0.643, 24.835], [-31.335, -1.251, 24.835], [-16.904, 2.158, 24.835], [-31.335, 1.4, 24.835], [-19.309, 0.264, 24.835], [-24.119, 1.779, 24.835], [-21.714, 3.673, 24.835], [-26.525, -0.114, 24.835], [-28.93, 3.294, 24.835]]}, "structure_relaxed_by_DFT": {"cell_angstrom": [[0.0, 5.302, 0.0], [-16.836, -2.651, 0.0], [0.0, 0.0, 30.335]], "elements": ["Ti", "Ti", "Ti", "Ti", "Ti", "Ti", "Ti", "Ti", "Ti", "Ti", "Ti", "C", "C", "C", "C", "C", "C", "C", "C", "C", "C", "C", "Ti", "Ti", "Ti", "Ti", "Ti", "Ti", "Ti", "Ti", "Ti", "Ti", "Ti", "Ga", "Ga", "Ga", "Ga", "Ga", "Ga", "Ga", "Ga", "Ga", "Ga", "Ga", "Ti", "Ti", "Ti", "Ti", "Ti", "Ti", "Ti", "Ti", "Ti", "Ti", "Ti", "C", "C", "C", "C", "C", "C", "C", "C", "C", "C", "C", "Ti", "Ti", "Ti", "Ti", "Ti", "Ti", "Ti", "Ti", "Ti", "Ti", "Ti", "Ga", "Ga", "Ga", "Ga", "Ga", "Ga", "Ga", "Ga", "Ga", "Ga", "Ga", "Zn", "Zn", "Zn", "Zn", "Zn", "Zn", "Zn", "Cu", "Cu", "Cu", "Cu", "Cu", "Cu", "Cu", "Zn", "Zn", "Zn", "Zn", "Zn", "Zn", "Zn", "Cu", "Cu", "Cu", "Cu", "Cu", "Cu", "Cu", "Zn", "Zn", "Zn", "Zn", "Zn", "Zn", "Zn", "Cu", "Cu", "Cu", "Cu", "Cu", "Cu", "Cu", "Zn", "Zn", "Zn", "Zn", "Zn", "Zn", "Zn", "Cu", "Cu", "Cu", "Cu", "Cu", "Cu", "Cu"], "positions_angstrom": [[-13.776, 0.883, 5.5], [-10.715, 0.883, 5.5], [-12.245, -1.768, 5.5], [-7.654, 0.883, 5.5], [-9.184, 3.534, 5.5], [-4.592, 0.883, 5.5], [-6.123, 3.534, 5.5], [-1.531, 0.883, 5.5], [-3.062, 3.534, 5.5], [-15.307, -1.768, 5.5], [-0.001, 3.534, 5.5], [-15.307, -0.0, 6.615], [-12.246, -0.0, 6.615], [-13.776, 2.651, 6.615], [-9.185, -0.0, 6.615], [-10.715, 2.651, 6.615], [-6.124, -0.0, 6.615], [-7.654, 2.651, 6.615], [-3.062, -0.0, 6.615], [-4.593, 2.651, 6.615], [-0.001, 5.302, 6.615], [-1.532, 2.651, 6.615], [-15.307, 1.767, 7.781], [-12.246, 1.767, 7.781], [-13.776, -0.884, 7.781], [-9.185, 1.767, 7.781], [-10.715, -0.884, 7.781], [-6.124, 1.767, 7.781], [-7.654, -0.884, 7.781], [-3.062, 1.767, 7.781], [-4.593, 4.418, 7.781], [-0.001, 1.767, 7.781], [-1.532, 4.418, 7.781], [-13.775, 0.884, 9.956], [-10.714, 0.884, 9.956], [-12.245, -1.767, 9.956], [-7.653, 0.884, 9.956], [-9.184, 3.535, 9.956], [-4.592, 0.884, 9.956], [-6.122, 3.535, 9.956], [-1.531, 0.884, 9.956], [-3.061, 3.535, 9.956], [-15.306, -1.767, 9.956], [0.0, 3.535, 9.956], [-15.309, 1.752, 12.151], [-12.247, 1.758, 12.141], [-13.784, -0.9, 12.146], [-9.186, 1.764, 12.139], [-10.716, -0.892, 12.143], [-6.118, 1.761, 12.143], [-7.65, -0.884, 12.138], [-3.067, 1.775, 12.145], [-4.594, 4.424, 12.146], [0.002, 1.77, 12.145], [-1.531, 4.424, 12.144], [-15.32, -0.013, 13.303], [-12.246, -0.016, 13.279], [-13.773, 2.634, 13.291], [-9.187, -0.007, 13.275], [-10.711, 2.648, 13.284], [-6.114, 0.004, 13.295], [-7.656, 2.645, 13.27], [-3.066, 0.017, 13.282], [-4.596, 2.645, 13.287], [-0.001, 5.293, 13.285], [-1.532, 2.666, 13.277], [-13.773, 0.85, 14.419], [-10.722, 0.884, 14.42], [-12.24, -1.78, 14.424], [-7.663, 0.873, 14.419], [-9.167, 3.532, 14.43], [-4.582, 0.888, 14.465], [-6.133, 3.526, 14.413], [-1.514, 0.905, 14.408], [-3.079, 3.555, 14.417], [-15.315, -1.798, 14.431], [-16.858, 0.884, 14.46], [-15.222, 1.684, 16.652], [-12.289, 1.665, 16.563], [-13.828, -1.048, 16.599], [-9.263, 1.779, 16.553], [-10.544, -0.798, 16.649], [-6.312, 1.813, 16.572], [-7.546, -0.829, 16.624], [-2.706, 2.003, 16.577], [-4.679, 4.167, 16.628], [0.121, 1.748, 16.653], [-1.872, 4.704, 16.583], [-18.133, 1.013, 18.781], [-15.753, 3.073, 18.78], [-20.61, 4.665, 18.857], [-25.493, 0.656, 18.676], [-22.762, 3.105, 18.696], [-27.714, -1.105, 18.763], [-30.033, 2.795, 18.713], [-18.268, 3.653, 18.546], [-15.727, 0.416, 18.754], [-20.49, 1.996, 18.817], [-25.287, 3.292, 18.635], [-22.925, 0.55, 18.581], [-27.816, 1.563, 18.994], [-30.028, 0.18, 18.59], [-19.251, 2.922, 20.751], [-16.953, 4.661, 20.663], [-21.732, 0.965, 20.742], [-26.45, 2.576, 20.758], [-24.091, -0.801, 20.635], [-28.981, 0.542, 20.82], [-31.244, -1.107, 20.648], [-16.888, 1.994, 20.738], [-31.287, 1.569, 20.627], [-19.315, 0.288, 20.798], [-24.086, 1.844, 20.567], [-21.674, 3.587, 20.831], [-26.547, -0.082, 20.771], [-28.867, 3.179, 20.814], [-18.103, 1.209, 22.716], [-15.698, 3.103, 22.716], [-20.509, 4.618, 22.716], [-25.319, 0.83, 22.716], [-22.914, 2.724, 22.716], [-27.724, -1.063, 22.716], [-30.129, 2.345, 22.716], [-18.103, 3.86, 22.716], [-15.698, 0.452, 22.716], [-20.508, 1.967, 22.716], [-25.319, 3.482, 22.716], [-22.914, 0.073, 22.716], [-27.724, 1.588, 22.716], [-30.129, -0.306, 22.716], [-19.306, 2.914, 24.771], [-16.901, 4.807, 24.771], [-21.711, 1.02, 24.771], [-26.522, 2.535, 24.771], [-24.116, -0.874, 24.771], [-28.927, 0.641, 24.771], [-31.332, -1.252, 24.771], [-16.901, 2.156, 24.771], [-31.332, 1.399, 24.771], [-19.306, 0.262, 24.771], [-24.116, 1.777, 24.771], [-21.711, 3.671, 24.771], [-26.522, -0.116, 24.771], [-28.927, 3.292, 24.771]]}, "run_times": ["search of a film's placings with PET-MAD (144 atoms): 119 s on 16 vCPUs (AMD EPYC).", "r²SCAN+rVV10 relaxation of a slab, 5 runs (56 to 144 atoms): 134 to 546 s each on 16 vCPUs (AMD EPYC, Intel Xeon)."]}